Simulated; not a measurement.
{"formula": "Ca2Au6Sn", "space_group": "P-3m1", "property": "Bader charges", "method": {"name": "r²SCAN, with Bader's analysis of the density", "program": "our DFT code", "known_error": "In our tests on over 100 crystals, our DFT code's and VASP's mean charges of an element differed by 0.01 e in the median, and by about 0.3 e at most, in perchlorates, where our DFT code's match a calculation with all the electrons."}, "notes": ["A Bader charge is not an oxidation state: in a salt it's usually smaller, and in an alloy it also counts how the atoms share the space.", "Our own script averages the atoms' charges, and gives any maximum of the density on a bond between two like atoms of a non-metal or metalloid to those atoms.", "Electrons between the atoms, as in an electride, count as an atom's unless the density has a maximum there.", "The values leave out spin–orbit coupling."], "values": {"mean_charges_e": {"Ca": 1.49, "Au": -0.61, "Sn": 0.66}, "mean_basin_volumes_Å3": {"Ca": 13.8, "Au": 24.6, "Sn": 19.5}}, "structure": {"cell": {"a": 6.352, "c": 5.568}, "sites": [["Ca", "2d", "1/3", "2/3", 0.167], ["Au", "6i", 0.1871, 0.8129, 0.676], ["Sn", "1a", 0, 0, 0]], "relaxed_in": "r²SCAN", "starting_structure": "a calculated one from the Alexandria database"}, "ground_state": {"method": "r²SCAN", "program": "our DFT code", "energy_above_hull_meV_per_atom": 6, "magnetic_order": "none"}, "run_times": {"this_property": ["Our DFT code, r²SCAN single point with Bader charges (9 atoms, 576 k-points): 34 s on 4 vCPUs (AMD EPYC)."]}}